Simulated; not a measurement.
{"formula": "Mg2Si", "space_group": "Fm-3m", "property": "the thermal expansion, the Grüneisen parameter, and the volume and bulk modulus when warm", "method": {"name": "quasi-harmonic phonons, starting from the crystal as relaxed in r²SCAN", "program": "The DFT code; the learned potential PET-OMAD; the learned potential PET-MAD; the learned potential PET-OMat", "settings": {"functional": "r2SCAN", "axes": false}, "run_in": "r²SCAN", "by_quantity": ["bulk modulus: r²SCAN, Reuss's bound at 300 K", "Grüneisen parameter, linear thermal expansion: r²SCAN, quasi-harmonic to first order, at 300 K", "heat capacity: r²SCAN, quasi-harmonic to first order, at constant pressure, with the electrons' part, if any, at 300 K", "mean linear thermal expansion: r²SCAN, quasi-harmonic to first order"], "in_general": "Phonons at a few wavevectors are calculated with the crystal pulled and pushed, after relaxing it in the chosen functional. Grüneisen's relation gives the expansion, at the volume of 0 K. Further anharmonicity and magnetic disorder are left out. For 50 simple crystals at 300 K, PBEsol and r²SCAN were typically 5–10% off measurement, and one time in ten a quarter off (Adachi, 2009; Corruccini and Gniewek, 1961; others). The DFT code gives the forces and stresses. Our own scripts take the compliance and the phonons by finite differences, and sum over the modes. Learned potentials, on structures that they relaxed, usually guide the choice of wavevectors and swelling.", "caveats": ["Learned potentials only chose its wavevectors and screened its stability.", "Here the full approximation takes each frequency as a straight line in the strain. In our test on seven cubic crystals, a fifth to a third of its rise over the first-order value came from that simplification.", "This first-order formula was chosen here over the full quasi-harmonic one because it matched measured expansions better, and this crystal may have been among those compared."]}, "caution": "Some of these results are doubtful; see the notes after them.", "structure": {"cell": {"a": 6.338}, "sites": [["Mg", "8c", 0.25, 0.25, 0.25], ["Si", "4a", 0, 0, 0]], "relaxed_in": "r²SCAN", "starting_structure": "a measured one from the Crystallography Open Database"}, "values": {"mean_linear_thermal_expansion_at_300_K_by_r²SCAN_in_10⁻⁶/K": 13.8, "mean_linear_thermal_expansion_from_300_to_1000_K_by_r²SCAN_in_10⁻⁶/K": 14.9, "mean_Grüneisen_parameter_at_300_K_by_r²SCAN": 1.34, "thermal_pressure_coefficient_at_300_K_by_r²SCAN_in_MPa/K": 2.34, "Reuss_bulk_modulus_at_300_K_by_r²SCAN_in_GPa": "55.3 (and 58.2 at 0 K without vibrations)", "heat_capacity_at_constant_pressure_at_300_K_by_r²SCAN_in_J/(K·mol_of_atoms)": 22.8, "volume_at_300_K_with_vibrations_by_r²SCAN_in_Å³_per_atom": "21.54 (and 21.22 without them)", "mean_linear_thermal_expansion_at_300_K_in_the_full_quasi-harmonic_approximation_by_r²SCAN_in_10⁻⁶/K": 14.5, "share_of_the_positive_part_of_the_expansion_at_300_K_that_modes_with_a_negative_Grüneisen_parameter_cancel_by_r²SCAN_in_%": 0}, "notes_on_the_results": {"notes": ["Thermal expansion, quasi-harmonic to first order, in the DFT code with r²SCAN. The phonons are frozen waves at 2 special wavevectors, in supercells of up to 12 atoms, with the crystal pulled and pushed by up to 0.8%. The wavevectors were chosen by the learned potentials PET-OMAD and PET-MAD, which give 15.8 and 15.8 × 10⁻⁶/K for the mean coefficient, on structures that the potentials relaxed and DFT didn't. In our tests such a set typically missed a denser one's mean coefficient by 1%, and one time in ten by 4%.", "At 300 K the mean linear coefficient is 13.8 × 10⁻⁶/K. The mean coefficient is 6.6 at 100 K, 12.0 at 200 K, 14.4 at 400 K, 14.8 at 500 K, 15.1 at 700 K and 15.3 at 1000 K, and averages 14.9 from 300 to 1000 K. By 1300 K its mean length has changed by over 1.7%, beyond which this first-order theory isn't trusted. At face value, and if the crystal stays solid, it gives 15.3 at 1300 K. The modes and the stiffness are kept as at 0 K, so a real crystal's coefficient usually rises further when hot.", "At 300 K the coefficient is the mean Grüneisen parameter, 1.34, times the heat capacity, 1.74 J/(K cm³), over three times the bulk modulus, 56.7 GPa by Reuss's bound, all at the volume that zero-point motion gives at 0 K. The first two multiply to the thermal pressure coefficient, by which the pressure rises at fixed volume: 2.34 MPa/K. The full quasi-harmonic approximation, which lets the crystal soften as it swells, gives 14.5 × 10⁻⁶/K, and in insulators tends to overshoot. Here the full approximation takes each frequency as a straight line in the strain. In our test on seven cubic crystals, a fifth to a third of its rise over the first-order value came from that simplification.", "The lowest third of the modes, at 149 cm⁻¹ on average and with 80% of their kinetic energy on Mg, have a Grüneisen parameter of 1.21, and add 4.4 × 10⁻⁶/K to the mean coefficient. For the middle third (231 cm⁻¹, 74% on Mg) those are 1.20 and 4.1, and for the highest (305 cm⁻¹, 54% on Si) 1.66 and 5.3. In our test, a finer set of wavevectors typically moved such a parameter by under 0.1, but by up to 0.4, and a frequency by up to 6%. No mode at these wavevectors has a negative Grüneisen parameter.", "Zero-point motion changes the static crystal's volume by +0.79%, and warming to 300 K by a further +0.75%, which makes 21.54 Å³ per atom. That takes the bulk modulus from the static crystal's 58.2 GPa to 55.3. The heat capacity at 300 K is 22.4 J/(K·mol of atoms) at constant volume, and 22.8 at constant pressure.", "The calculated modes' frequencies follow, in cm⁻¹ at the volume of 0 K, with each one's Grüneisen parameter under an even pressure in brackets. At q = (1/4, 1/4, 1/4), which stands for 25.0% of the zone: 2 × 94 (0.60), 169 (1.46), 236 (1.16), 2 × 242 (1.38), 2 × 284 (1.88), 346 (1.25). At q = (3/4, 1/4, 1/4), which stands for 75.0% of the zone: 144 (1.06), 154 (1.22), 180 (1.68), 206 (1.23), 220 (0.92), 256 (1.35), 294 (1.94), 300 (1.75), 323 (1.23). Here q is in the reciprocal axes of the conventional cell.", "In DFT the crystal is stable at the wavevectors that were calculated, near the volume that zero-point motion gives it, and hasn't been tested elsewhere. It is stable throughout the zone in the learned potentials PET-OMAD, PET-MAD and PET-OMat, on structures that the potentials relaxed and DFT didn't. Left out are defects, melting and other changes of phase, and any anharmonicity beyond the modes' shift with strain."], "on_the_method": {"caveats": ["The wavevectors were chosen by the learned potentials PET-OMAD and PET-MAD, which give 15.8 and 15.8 × 10⁻⁶/K for the mean coefficient, on structures that the potentials relaxed and DFT didn't. In our tests such a set typically missed a denser one's mean coefficient by 1%, and one time in ten by 4%.", "For the middle third (231 cm⁻¹, 74% on Mg) those are 1.20 and 4.1, and for the highest (305 cm⁻¹, 54% on Si) 1.66 and 5.3. In our test, a finer set of wavevectors typically moved such a parameter by under 0.1, but by up to 0.4, and a frequency by up to 6%."]}}, "run_times": {"this_calculation": ["The learned potential PET-OMAD, relaxation, and quasi-harmonic phonons in supercells (3-atom unit cell): 34 s on 4 vCPUs (AMD EPYC).", "The learned potential PET-MAD, relaxation, and quasi-harmonic phonons in supercells (3-atom unit cell): 36 s on 4 vCPUs (AMD EPYC).", "The learned potential PET-OMat, relaxation, and quasi-harmonic phonons in supercells (3-atom unit cell): 35 s on 4 vCPUs (AMD EPYC).", "r²SCAN single point, 6 runs (3 atoms, 9×9×9 k-mesh): 2 to 13 s each on 4 vCPUs (Intel Xeon), summing to 33 s.", "r²SCAN single point, 10 runs (12 atoms, 216 k-points): 11 to 15 s each on 16 vCPUs (Intel Xeon), summing to 2.1 min.", "Together these used 43 vCPU-minutes."]}}